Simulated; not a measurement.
{"formula": "LiLu(CO3)2", "space_group": "R-3", "property": "spin–orbit splittings at the band edges", "method": {"name": "r²SCAN with spin–orbit coupling", "program": "dft", "known_error": "In our tests on 11 semiconductors with no atom heavier than tellurium, r²SCAN's split-off energies were typically 5% under the measured ones (in Carrier and Wei, arXiv:cond-mat/0403409), while its gaps are usually too narrow, and its spin splittings have had only one test against measurement (Sakano et al., arXiv:1205.3005)."}, "notes": ["The bands, and so the gap, were made self-consistent with spin–orbit coupling, with no atom moved.", "The crystal has an inversion, which with time reversal keeps every level twofold, so no band's spins are split.", "r²SCAN puts lutetium's filled 4f level too high, so it may form the valence top here or mix into it, where a real crystal's doesn't.", "Coordinates of k are in the reciprocal axes of the conventional cell.", "The remaining notes are on the crystal's structure and ground state.", "The gap in r²SCAN is typically 20 to 30% too narrow, by our tests."], "caution": "The crystal's structure or ground state is in some doubt; see the notes after the results.", "values": {"r²SCAN_gap_without_the_coupling_eV": 5.21, "r²SCAN_gap_with_the_coupling_eV": 5.19, "valence_top_at": "zone-boundary point k = (0.5, 0, 0.5)", "conduction_bottom_at": "zone-boundary point k = (0, 0, 1.5)", "valence_spin_splitting_meV": 0, "valence_spin_splitting_coefficient_α_eV_Å": 0, "conduction_spin_splitting_meV": 0, "conduction_spin_splitting_coefficient_α_eV_Å": 0}, "structure": {"cell": {"a": 4.797, "c": 15.614}, "sites": [["Li", "3a", 0, 0, 0], ["Lu", "3b", 0, 0, 0.5], ["C", "6c", 0, 0, 0.2515], ["O", "18f", -0.0081, 0.2638, 0.2508]], "relaxed_in": "r²SCAN", "starting_structure": "a calculated one, made by putting other elements into a structure from the Materials Project or the Crystallography Open Database and relaxing it with the learned potential PET-OMat"}, "ground_state": {"method": "r²SCAN", "program": "dft", "energy_above_hull_meV_per_atom": 0, "magnetic_order": "none"}, "notes_on_the_results": {"notes": ["Without the coupling, neither edge is a threefold level that lies clear of the other bands, so no split-off energy is given.", "The remaining notes are on the crystal's structure and ground state.", "Learned potentials relaxed some other structures of this formula and put them higher, and DFT didn't calculate them, so one may still be lower."]}, "run_times": {"this_property": ["r²SCAN+SOC single point with band energies (10 atoms, 98 k-points, with a search for the band edges over many further k-points): 4 s on 16 vCPUs (AMD EPYC)."]}}